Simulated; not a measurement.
{"formula": "InBO3", "space_group": "R-3c", "property": "shifts of the vibrations at Γ with pressure", "method": {"name": "harmonic modes at Γ, from force constants by perturbation theory in r²SCAN, in cells with 2% less and more volume, with the shape and atoms relaxed", "program": "The DFT code, with our own scripts for the modes and their slopes", "known_error": "In our tests on 14 insulators without moments, half of 62 measured slopes, all under 10 cm⁻¹ per GPa, were met within 0.4, and nine in ten within 1.1."}, "notes": ["A Grüneisen parameter is −d ln ν/d ln V, and a slope is that times the frequency over the bulk modulus, both at zero pressure and 0 K.", "In our tests, two codes' Grüneisen parameters differed by up to 0.15 for lines above 170 cm⁻¹, and mostly by up to 0.4 for those from 90 to 150, and none under 90 was compared. For a line near 90 cm⁻¹ that pressure softens fast, they were −5.9 and −4.4.", "Polar modes are taken at their transverse frequencies.", "The remaining notes are on the crystal's structure and ground state.", "The gap in r²SCAN is typically 20 to 30% too narrow, by our tests."], "values": {"highest_mode_slope_cm-1_per_GPa": 5.2, "highest_mode_gruneisen_parameter": 0.7, "least_gruneisen_parameter_of_modes_from_50_cm-1": -0.92, "modes": [{"frequency_cm-1": 155, "symmetry": "Eu", "allowed_in": "infrared", "gruneisen_parameter": -0.1, "slope_cm-1_per_GPa": -0.1, "kinetic_energy_and_motion": "In 70%, O 29%"}, {"frequency_cm-1": 178, "symmetry": "A2u", "allowed_in": "infrared", "gruneisen_parameter": -0.92, "slope_cm-1_per_GPa": -1.0, "kinetic_energy_and_motion": "O 71%, In 23%"}, {"frequency_cm-1": 213, "symmetry": "Eu", "allowed_in": "infrared", "gruneisen_parameter": 0.72, "slope_cm-1_per_GPa": 0.9, "kinetic_energy_and_motion": "O 54%, In 45%"}, {"frequency_cm-1": 231, "symmetry": "A1u", "allowed_in": "neither Raman nor infrared", "gruneisen_parameter": 1.05, "slope_cm-1_per_GPa": 1.4, "kinetic_energy_and_motion": "In 100%"}, {"frequency_cm-1": 236, "symmetry": "Eg", "allowed_in": "Raman", "gruneisen_parameter": 1.3, "slope_cm-1_per_GPa": 1.8, "kinetic_energy_and_motion": "O 88%; shifts BO₃ groups"}, {"frequency_cm-1": 295, "symmetry": "A2g", "allowed_in": "neither Raman nor infrared", "gruneisen_parameter": 0.84, "slope_cm-1_per_GPa": 1.5, "kinetic_energy_and_motion": "O 87%; shifts BO₃ groups"}, {"frequency_cm-1": 354, "symmetry": "Eu", "allowed_in": "infrared", "gruneisen_parameter": 2.13, "slope_cm-1_per_GPa": 4.5, "kinetic_energy_and_motion": "O 72%, In 19%; stretches In–O"}, {"frequency_cm-1": 358, "symmetry": "Eg", "allowed_in": "Raman", "gruneisen_parameter": 1.99, "slope_cm-1_per_GPa": 4.3, "kinetic_energy_and_motion": "O 95%; turns BO₃ groups"}, {"frequency_cm-1": 414, "symmetry": "A2u", "allowed_in": "infrared", "gruneisen_parameter": 2.17, "slope_cm-1_per_GPa": 5.4, "kinetic_energy_and_motion": "O 76%; turns BO₃ groups"}, {"frequency_cm-1": 480, "symmetry": "A2g", "allowed_in": "neither Raman nor infrared", "gruneisen_parameter": 1.69, "slope_cm-1_per_GPa": 4.8, "kinetic_energy_and_motion": "O 75%, B 25%; stretches In–O"}, {"frequency_cm-1": 640, "symmetry": "Eg", "allowed_in": "Raman", "gruneisen_parameter": 0.64, "slope_cm-1_per_GPa": 2.5, "kinetic_energy_and_motion": "O 93%; bends BO₃ groups"}, {"frequency_cm-1": 662, "symmetry": "Eu", "allowed_in": "infrared", "gruneisen_parameter": 0.84, "slope_cm-1_per_GPa": 3.3, "kinetic_energy_and_motion": "O 92%; bends BO₃ groups"}, {"frequency_cm-1": 722, "symmetry": "A2u", "allowed_in": "infrared", "gruneisen_parameter": -0.08, "slope_cm-1_per_GPa": -0.3, "kinetic_energy_and_motion": "B 74%, O 26%; bends BO₃ groups"}, {"frequency_cm-1": 746, "symmetry": "A2g", "allowed_in": "neither Raman nor infrared", "gruneisen_parameter": 0.06, "slope_cm-1_per_GPa": 0.2, "kinetic_energy_and_motion": "B 63%, O 37%; bends BO₃ groups"}, {"frequency_cm-1": 937, "symmetry": "A1g", "allowed_in": "Raman", "gruneisen_parameter": 0.6, "slope_cm-1_per_GPa": 3.4, "kinetic_energy_and_motion": "O 100%; stretches B–O symmetrically"}, {"frequency_cm-1": 944, "symmetry": "A1u", "allowed_in": "neither Raman nor infrared", "gruneisen_parameter": 0.61, "slope_cm-1_per_GPa": 3.5, "kinetic_energy_and_motion": "O 100%; stretches B–O symmetrically"}, {"frequency_cm-1": 1239, "symmetry": "Eu", "allowed_in": "infrared", "gruneisen_parameter": 0.68, "slope_cm-1_per_GPa": 5.0, "kinetic_energy_and_motion": "B 74%, O 26%; stretches B–O antisymmetrically"}, {"frequency_cm-1": 1239, "symmetry": "Eg", "allowed_in": "Raman", "gruneisen_parameter": 0.7, "slope_cm-1_per_GPa": 5.2, "kinetic_energy_and_motion": "B 76%, O 24%; stretches B–O antisymmetrically"}], "bulk_modulus_GPa": 167, "percent_change_of_axes_for_1_percent_of_volume": {"a": 0.2, "c": 0.6}}, "measured": ["Measured: bulk modulus 158 GPa (synchrotron powder XRD in a diamond anvil cell at room temperature)."], "structure": {"cell": {"a": 4.841, "c": 15.511}, "sites": [["In", "6b", 0, 0, 0], ["B", "6a", 0, 0, 0.25], ["O", "18e", 0.2844, 0, 0.25]], "relaxed_in": "r²SCAN", "starting_structure": "a measured one from the Crystallography Open Database"}, "ground_state": {"method": "r²SCAN", "program": "dft", "energy_above_hull_meV_per_atom": 0, "magnetic_order": "none"}, "notes_on_the_results": {"notes": ["A separate calculation of its harmonic spectrum, by frozen waves, found no imaginary mode at its own wavevectors."]}, "run_times": {"this_property": ["r²SCAN relaxation in a fixed cell, 5 runs (10 atoms, 432 k-points): from 5 s (1 step) to 7 s (2 steps) on 16 vCPUs (AMD EPYC), summing to 32 s.", "r²SCAN DFPT Γ-point phonons with their ground state, 3 runs (10 atoms, 108 k-points): 11 to 12 s each on 16 vCPUs (AMD EPYC), summing to 35 s.", "Together these used 18 vCPU-minutes."]}}